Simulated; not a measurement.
{"formula": "Sc5Mg4Pt4", "space_group": "I4/m", "property": "orbital make-up of the electronic states", "method": {"name": "r²SCAN, with Löwdin's projections of the states", "program": "our DFT code", "known_error": "In our tests on 61 crystals, our DFT code and VASP agreed within 0.05 eV on a centre and 1 point on a share nine times in ten, but another choice of orbitals often changes a share by 10 to 60% of itself, and typically moves a centre by 0.1 eV, or by 0.3 for an early metal's d and 0.7 for a metal's p."}, "notes": ["Our DFT code projects the states on free atoms' orbitals, made orthogonal by Löwdin's method, and our own script averages over energy, so counts and shares are approximate.", "A shell's centre is the mean energy of the middle 80% of its filled states, over all its element's atoms, and its marks are the means around their 10% and 90% points. Its count includes its share of the bonds, so a formally empty shell has one too.", "Energies are from the Fermi level, and states are counted down to −12 eV, or −17 for Sc 3d. A shell may have gaps between its marks, so its centre is a mean and needn't be a level. Weight in a distant band can pull a mark far out, and the centre too.", "Densities of states are of both spins, and are converged to about 5%, except beside narrow peaks and in dips. Those at the Fermi level are averaged over about 0.1 eV, so beside a steep edge they take in its tail.", "The rest of the states lies in shells that aren't named, such as most elements' outer s, or in no orbital, as between the atoms. Most metals' empty p shells aren't projected on, so their neighbours' counts and shares take in part of that weight.", "The d shell of Sc is wide enough to take in part of the neighbours' states, so its weight in the filled states and at the Fermi level can be too high.", "These states are calculated without spin–orbit coupling, which would split Pt 5d."], "values": {"filled_shells": {"Sc 3d": {"electrons_per_atom": 1.9, "centre_eV": -2.09, "lower_mark_eV": -4.4, "upper_mark_eV": -0.2}, "Pt 5d": {"electrons_per_atom": 9.2, "centre_eV": -3.74, "lower_mark_eV": -4.4, "upper_mark_eV": -3.0}}, "states_at_the_fermi_level_per_eV_per_atom": 0.74, "mean_states_per_eV_per_atom_in_ranges_from_the_fermi_level": {"−1.5 to 0 eV": 0.48, "−0.3 to 0 eV": 0.59, "0 to 0.3 eV": 0.78, "0 to 1.5 eV": 0.75}, "shares_at_the_fermi_level_percent": {"Sc 3d": 62, "Pt 5d": 6, "the rest": 32}, "states_at_the_fermi_level_per_eV_per_atom_of_its_element": {"Sc 3d": 1.2, "Pt 5d": 0.14}}, "structure": {"cell": {"a": 10.644, "c": 4.448}, "sites": [["Sc", "2a", 0, 0, 0], ["Sc", "8h", 0.303, 0.3751, 0], ["Mg", "8h", 0.1072, 0.5964, 0], ["Pt", "8h", 0.083, 0.2397, 0]], "relaxed_in": "r²SCAN", "starting_structure": "a calculated one from the Alexandria database"}, "ground_state": {"method": "r²SCAN", "program": "our DFT code", "energy_above_hull_meV_per_atom": 20, "magnetic_order": "none"}, "notes_on_the_results": {"notes": ["Within 1.5 eV of the Fermi level the density of states, per eV and atom and averaged over about 0.1 eV, is highest (1.09) at +0.75 eV. It stays above half of that from +0.48 to +0.93 eV. Within 1.5 eV of the Fermi level it is lowest (0.27) at −1.30 eV."]}, "run_times": {"this_property": ["Our DFT code, r²SCAN single point with density of states (13 atoms, 9×9×9 k-mesh, 16×16×16 k-mesh for the density of states): 67 s on 16 vCPUs (AMD EPYC)."]}}